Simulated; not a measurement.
{"formula": "ScZr3N", "space_group": "Pm-3m", "property": "surface energy and work function", "of": {"face": "(1 1 1)", "terminations": ["N, with ScZr3 at 1.32 Å beneath it as cut", "ScZr3, with N at 1.32 Å beneath it as cut"]}, "method": {"name": "r²SCAN on a slab", "program": "dft", "known_error": "In our r²SCAN tests, work functions were 0.2 eV too low on average and up to 0.7 (37 faces of 16 crystals), and five elements' mean surface energies within 21% of measurement; compounds' are untested."}, "notes": ["The surface stress is rough: in our test on one face of a metal, it went from 0.8 to 1.9 N/m with the mesh and the thickness.", "The cut breaks 16.6 Sc–Zr (3.23 Å), 16.6 Zr–Zr (3.23 Å) and 8.3 Zr–N (2.28 Å) bonds per nm², for the two new faces together.", "The slab's two sides differ, so its energy and stress are their means, and any pair of numbers is in the order of the terminations.", "The slab is bare and stoichiometric. A learned potential (PET-OMat) chose its cut and starting positions, from which r²SCAN relaxed it, with its middle held. A reconstruction may have been missed, and no other thickness was tried."], "structure": {"cell": {"a": 4.567}, "sites": [["Sc", "1a", 0, 0, 0], ["Zr", "3c", 0, 0.5, 0.5], ["N", "1b", 0.5, 0.5, 0.5]], "relaxed_in": "r²SCAN", "starting_structure": "a calculated one from the Alexandria database", "slab": {"atoms": 30, "thickness_A": 15.8, "surface_cell": {"a": 6.46, "b": 6.46, "gamma": 60.0}}}, "values": {"mean_surface_energy_J_per_m2": 1.74, "work_function_eV": [4.19, 4.11], "mean_tensile_surface_stress_averaged_over_directions_N_per_m": -1.8, "outer_atoms_move_out_from_slab_middle_A": [{"N": -0.97}, {"Sc": 0.0, "Zr": -0.09}]}, "ground_state": {"method": "r²SCAN", "program": "dft", "energy_above_hull_meV_per_atom": 105, "magnetic_order": "none"}, "notes_on_the_results": {"notes": ["Another cut of this face gives 1.72 J/m²."]}, "run_times": {"this_property": ["The learned potential PET-OMat, first guess at the structure, which DFT may not use (5 atoms): 10 s on 4 vCPUs (AMD EPYC).", "The learned potential PET-OMat, screening and relaxations of candidate slabs, 3 runs (at most 112 atoms): from 36 s (1 face) to 2.6 min (7 faces) on 16 vCPUs, summing to 3.9 min.", "r²SCAN relaxation in a fixed cell (15 atoms, 64 k-points, cell with vacuum, 5 steps): 28 s on 4 vCPUs (Intel Xeon 6975P-C).", "r²SCAN relaxation in a fixed cell (60 atoms, 24 k-points, cell with vacuum, 8 steps): 8 s on one H100 GPU.", "r²SCAN single point, 3 runs: from 20 s (5 atoms, 2,160 k-points) to 1.8 min (10 atoms, 1,125 k-points) on 4 vCPUs, summing to 2.9 min.", "r²SCAN single point (60 atoms, 45 k-points, cell with vacuum): 2.5 min on 16 vCPUs (Intel Xeon).", "r²SCAN relaxation in a fixed cell, 4 runs (cell with vacuum): from 31 s (30 atoms, 36 k-points, 6 steps) to 2.1 min (50 atoms, 24 k-points, 7 steps) on 16 vCPUs (AMD EPYC), summing to 4.6 min.", "r²SCAN single point, 5 runs: from 21 s (10 atoms, 1,134 k-points) to 1.7 min (50 atoms, 54 k-points, cell with vacuum) on 16 vCPUs (AMD EPYC), summing to 4.5 min.", "r²SCAN single point, 2 runs (5 atoms): 26 s (2,025 k-points) and 29 s (2,268 k-points) on 4 vCPUs (AMD EPYC).", "Together these used 4.4 vCPU-hours and 8 s of an H100.", "These runs were for 6 cuts of its faces together."]}}